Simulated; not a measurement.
{"material": "amorphous SiO₂/largely crystalline HfO₂ with an oxide layer of 50% Nb and 50% Sn", "family": "dipole layers between amorphous silica and largely crystalline hafnia", "design": {"dopant": "Sn", "codopant": "Nb", "share": 50}, "added_cations_1e14_per_cm2": {"Nb": 3.63, "Sn": 3.63}, "method": "Learned potentials made this structure. NEP89 quenched the two films, and PET-MAD relaxed them, and then, with every mass set to 25 u, melted the middle of the stack at 5000 K, held it at 3200 K for 4.5 ps, cooled it to 1400 K in 9 ps and then to 100 K, and relaxed it. r²SCAN at 500 eV (PAW, Γ point, dipole correction) then relaxed it for up to 12 steps, towards 0.12 eV/Å. Atoms tagged 0 stayed where the potentials put them, and those tagged 2 moved as one body. The undoped stacks' and crystalline oxides' values were calculated beforehand in the DFT code, with the same PAW files. A threshold shift is the vacuum step of a blank, which is the same stack with a layer of HfO₂, less this stack's.", "check_against_measurements": "This method missed its check: for six elements, differences between mean shifts were 0.32 V off, where 0.25 was allowed and predicting no change gives 0.44. That supports a large change's direction, and not its size. The other quantities are unchecked. No measured shift was compared for Nb. No measured shift was compared for Sn.", "limits": "There is no silicon channel, gate metal or fixed charge, and the layer was put at the interface by hand. The potentials have no explicit long-range electrostatics. PET-MAD's energies favour large dipoles more than r²SCAN's do, so it probably exaggerates differences between layers. The slab's free faces can set its gap. The melt's height is fixed by an assumed volume for each oxide, which the added thickness mostly repeats.", "note": "This is one small glass. Its step scatters from glass to glass by 0.6 to 1.2 V, depending on the layer, so only the mean of many is a prediction. A state's shares are as the DFT code divides it among the atoms, and another division would give other shares.", "zero_of_the_shifts": "The blank only adds HfO₂ to HfO₂, which should shift nothing, yet its vacuum step lies 0.26 ± 0.05 V from that of the stack with no layer, for an unknown cause. So the zero of these shifts is unsure by about that much, and those from the blank were mostly more negative than the measured ones. This layer's mean shift is negative from the blank and positive from the stack with no layer, so the calculation doesn't show which way it moves a threshold.", "threshold_shift_of_all_cells_V": {"mean": -0.095, "standard_error": 0.073, "cells": 119, "mean_from_the_stack_with_no_layer": 0.182}, "r2SCAN": {"vacuum_step_hafnia_less_silica_eV": -1.224, "slab_gap_eV": 3.228, "highest_filled_state_shares": {"O": 0.95, "Si": 0.0, "Hf": 0.04, "Nb": 0.0, "Sn": 0.0}, "lowest_empty_state_shares": {"O": 0.51, "Si": 0.02, "Hf": 0.01, "Nb": 0.17, "Sn": 0.3}, "threshold_shift_V": -0.369, "largest_force_left_eV_per_angstrom": 0.091, "dopants": {"Nb": {"effective_coordination_number": 4.34, "oxygen_bond_angstrom": 1.897, "share_of_its_oxygens_on_Si": 0.07, "share_of_its_oxygens_on_Hf": 0.4}, "Sn": {"effective_coordination_number": 4.74, "oxygen_bond_angstrom": 2.016, "share_of_its_oxygens_on_Si": 0.18, "share_of_its_oxygens_on_Hf": 0.41}}, "Si_O_Si_bridges": 46, "oxygens_on_one_Si": 4, "O_O_bonds": 0}, "structure_from_the_learned_potentials": {"cell_angstrom": [10.5, 10.5, 30.0], "elements": "O O O Si O O Si O O Si Si Si O O Si Si O Si O Si O Si Si Si O O Si O Si O O O Si Si O O Si O O Si O O Si O O O O O O O O O O Si O Si Si O O Si O O O O O O O O Si O O O O O O O Hf Hf Hf Hf Hf Hf O Hf O Hf O O O O Hf O Hf O O O Hf O O Hf O O O O O O Hf Hf O O O O Hf Hf O O O O O O O O O O Hf O O O O O Hf Hf Hf Hf O Hf O Hf O O O O O Hf Nb O Sn O O O O Nb O O Nb O O Sn Sn O O O O O Nb O O O O Sn", "tags": "10010000100000111011110111110010001010000100001011110011000110000111010121122221211111121222112222112211111121212121211121222121221122221212122111111111111111111111111111", "positions_angstrom": [[3.994, 0.562, 14.677], [1.394, 6.51, 7.67], [8.62, 4.161, 5.413], [0.684, 6.656, 11.19], [8.257, 10.079, 8.952], [5.277, 7.773, 5.884], [3.845, 8.242, 6.452], [9.301, 0.424, 6.851], [5.041, 8.336, 10.423], [4.896, 7.31, 9.163], [1.675, 0.043, 9.038], [8.517, 4.153, 8.541], [9.757, 8.275, 7.584], [2.667, 0.768, 8.001], [8.578, 10.144, 10.577], [7.15, 2.37, 11.427], [6.204, 2.12, 12.69], [6.628, 7.547, 6.738], [4.404, 5.915, 9.807], [3.244, 0.228, 13.263], [3.829, 2.198, 10.015], [7.675, 7.948, 12.544], [4.367, 3.67, 6.455], [4.795, 8.221, 12.036], [10.104, 10.133, 11.153], [10.156, 5.51, 11.861], [8.565, 5.152, 11.442], [1.034, 8.078, 11.927], [2.022, 5.938, 6.288], [6.277, 7.185, 8.305], [7.94, 8.795, 11.188], [3.202, 4.806, 6.321], [3.911, 0.792, 6.991], [8.727, 9.536, 7.502], [6.383, 2.64, 9.979], [3.847, 7.892, 8.056], [1.046, 9.716, 11.731], [3.892, 2.138, 6.033], [4.679, 3.568, 8.045], [0.535, 7.675, 8.391], [0.061, 2.708, 6.581], [8.063, 3.668, 11.849], [7.195, 4.681, 6.083], [7.486, 8.92, 6.671], [1.434, 8.998, 8.634], [0.747, 5.16, 5.571], [8.134, 0.319, 14.766], [3.81, 9.864, 6.21], [10.495, 7.076, 9.792], [7.974, 1.016, 11.154], [6.124, 8.227, 12.929], [3.608, 1.691, 12.585], [7.202, 4.192, 7.621], [10.064, 4.243, 6.232], [7.745, 6.36, 12.121], [3.616, 5.672, 11.21], [5.148, 2.332, 8.973], [7.341, 6.294, 6.022], [0.371, 0.977, 8.837], [3.217, 2.754, 11.402], [2.066, 10.387, 10.608], [2.702, 7.331, 5.698], [9.688, 4.899, 7.684], [8.979, 2.593, 8.657], [5.714, 4.137, 5.605], [2.04, 5.839, 10.928], [1.63, 3.008, 11.686], [8.376, 5.077, 9.841], [9.943, 1.676, 7.706], [4.065, 6.787, 12.294], [5.21, 1.019, 7.987], [1.639, 10.404, 13.112], [9.949, 0.708, 24.587], [6.62, 2.299, 15.686], [4.471, 6.805, 18.54], [1.2, 3.101, 22.571], [2.952, 4.518, 23.053], [1.2, 1.855, 24.159], [8.206, 7.1, 24.162], [9.712, 0.042, 18.886], [6.452, 4.519, 23.052], [8.226, 8.002, 20.485], [9.792, 2.202, 16.668], [9.988, 5.486, 19.354], [6.605, 5.478, 17.144], [4.712, 8.045, 20.46], [2.881, 1.645, 20.607], [8.211, 8.349, 22.58], [9.893, 9.468, 20.819], [1.202, 5.628, 22.772], [9.953, 9.764, 23.065], [1.203, 8.35, 22.579], [1.214, 2.738, 20.508], [9.934, 4.164, 20.948], [9.956, 8.396, 24.542], [2.951, 8.398, 24.535], [8.201, 1.853, 24.157], [2.949, 3.151, 24.528], [6.48, 4.178, 20.92], [8.205, 2.767, 20.426], [9.95, 3.149, 24.533], [4.7, 0.38, 22.769], [3.378, 9.435, 17.273], [8.181, 4.138, 18.99], [8.319, 6.608, 18.898], [1.198, 6.67, 18.969], [2.912, 5.448, 19.212], [0.886, 3.236, 17.108], [4.703, 5.632, 22.764], [8.562, 8.4, 13.792], [6.449, 3.149, 24.523], [2.934, 4.208, 20.912], [2.949, 9.766, 23.061], [4.662, 2.783, 20.459], [2.956, 5.955, 24.581], [4.696, 4.242, 19.055], [8.203, 0.376, 22.773], [8.042, 1.35, 18.86], [4.688, 1.183, 18.918], [6.412, 9.463, 21.009], [2.951, 0.71, 24.584], [10.051, 1.638, 20.28], [1.199, 0.378, 22.774], [4.698, 3.106, 22.569], [6.451, 9.767, 23.061], [6.396, 6.888, 20.561], [6.453, 5.956, 24.58], [1.564, 1.702, 18.3], [8.207, 3.101, 22.571], [8.204, 5.629, 22.769], [6.459, 0.207, 19.388], [6.494, 5.363, 19.18], [4.7, 1.856, 24.153], [4.704, 7.102, 24.159], [9.952, 5.954, 24.585], [9.953, 4.516, 23.057], [6.313, 8.857, 16.268], [1.203, 7.101, 24.163], [9.99, 6.956, 20.8], [6.454, 8.398, 24.533], [3.084, 9.457, 20.673], [4.702, 8.354, 22.577], [6.449, 0.709, 24.581], [1.21, 8.135, 20.411], [8.368, 5.507, 16.525], [8.077, 9.362, 19.043], [8.543, 2.284, 15.13], [3.952, 6.855, 15.783], [8.653, 7.202, 15.991], [1.115, 9.633, 18.976], [4.393, 3.942, 14.75], [4.691, 8.194, 17.082], [9.844, 2.48, 13.608], [1.867, 5.35, 13.922], [8.18, 9.17, 15.612], [3.929, 9.473, 12.527], [1.724, 3.234, 15.276], [2.862, 0.245, 18.952], [5.206, 2.144, 14.381], [3.953, 4.181, 11.725], [2.6, 4.832, 17.102], [5.33, 9.062, 18.793], [9.364, 9.745, 16.889], [10.091, 4.957, 17.282], [3.139, 5.152, 15.34], [1.176, 4.116, 19.056], [6.414, 1.693, 20.779], [8.439, 4.374, 15.089], [3.011, 6.913, 20.68], [0.898, 3.61, 13.454]]}, "structure_after_r2SCAN": {"cell_angstrom": [10.5, 10.5, 30.0], "elements": "O O O Si O O Si O O Si Si Si O O Si Si O Si O Si O Si Si Si O O Si O Si O O O Si Si O O Si O O Si O O Si O O O O O O O O O O Si O Si Si O O Si O O O O O O O O Si O O O O O O O Hf Hf Hf Hf Hf Hf O Hf O Hf O O O O Hf O Hf O O O Hf O O Hf O O O O O O Hf Hf O O O O Hf Hf O O O O O O O O O O Hf O O O O O Hf Hf Hf Hf O Hf O Hf O O O O O Hf Nb O Sn O O O O Nb O O Nb O O Sn Sn O O O O O Nb O O O O Sn", "tags": "10010000100000111011110111110010001010000100001011110011000110000111010121122221211111121222112222112211111121212121211121222121221122221212122111111111111111111111111111", "positions_angstrom": [[3.934, 0.423, 14.661], [1.394, 6.51, 7.67], [8.62, 4.161, 5.413], [0.645, 6.616, 11.169], [8.257, 10.079, 8.952], [5.277, 7.773, 5.884], [3.845, 8.242, 6.452], [9.301, 0.424, 6.851], [5.018, 8.318, 10.429], [4.896, 7.31, 9.163], [1.675, 0.043, 9.038], [8.517, 4.153, 8.541], [9.757, 8.275, 7.584], [2.667, 0.768, 8.001], [8.548, 10.049, 10.563], [7.169, 2.292, 11.394], [6.25, 2.107, 12.686], [6.628, 7.547, 6.738], [4.38, 5.903, 9.774], [3.184, 0.137, 13.246], [3.855, 2.122, 9.995], [7.618, 7.792, 12.404], [4.367, 3.67, 6.455], [4.749, 8.144, 12.03], [10.067, 10.046, 11.139], [10.071, 5.519, 11.808], [8.524, 5.084, 11.397], [1.031, 8.021, 11.923], [2.022, 5.938, 6.288], [6.277, 7.185, 8.305], [7.923, 8.648, 11.071], [3.202, 4.806, 6.321], [3.911, 0.792, 6.991], [8.727, 9.536, 7.502], [6.396, 2.619, 9.968], [3.847, 7.892, 8.056], [1.014, 9.655, 11.714], [3.892, 2.138, 6.033], [4.679, 3.568, 8.045], [0.535, 7.675, 8.391], [0.061, 2.708, 6.581], [8.162, 3.55, 11.755], [7.195, 4.681, 6.083], [7.486, 8.92, 6.671], [1.434, 8.998, 8.634], [0.747, 5.16, 5.571], [7.889, -0.087, 14.644], [3.81, 9.864, 6.21], [10.478, 7.077, 9.776], [7.895, 0.88, 11.163], [6.115, 8.18, 12.879], [3.608, 1.574, 12.538], [7.202, 4.192, 7.621], [10.064, 4.243, 6.232], [7.567, 6.202, 12.046], [3.566, 5.609, 11.153], [5.148, 2.332, 8.973], [7.341, 6.294, 6.022], [0.371, 0.977, 8.837], [3.196, 2.649, 11.362], [2.038, 10.356, 10.612], [2.702, 7.331, 5.698], [9.688, 4.899, 7.684], [8.979, 2.593, 8.657], [5.714, 4.137, 5.605], [1.991, 5.791, 10.878], [1.588, 2.793, 11.527], [8.322, 5.088, 9.808], [9.943, 1.676, 7.706], [4.036, 6.699, 12.26], [5.21, 1.019, 7.987], [1.578, 10.35, 13.102], [9.914, -0.141, 24.233], [6.6, 2.014, 15.646], [4.354, 6.129, 18.197], [1.165, 2.252, 22.217], [2.918, 3.67, 22.698], [1.165, 1.007, 23.805], [8.171, 6.252, 23.808], [9.677, -0.707, 18.582], [6.417, 3.671, 22.698], [8.17, 7.224, 20.112], [9.782, 1.635, 16.375], [9.967, 4.732, 19.031], [6.573, 4.898, 16.784], [4.662, 7.253, 20.12], [2.852, 0.841, 20.295], [8.176, 7.501, 22.225], [9.84, 8.671, 20.47], [1.167, 4.78, 22.418], [9.918, 8.916, 22.711], [1.168, 7.502, 22.225], [1.202, 1.968, 20.147], [9.891, 3.359, 20.595], [9.921, 7.548, 24.187], [2.916, 7.55, 24.181], [8.166, 1.005, 23.803], [2.914, 2.302, 24.173], [6.43, 3.366, 20.549], [8.173, 1.999, 20.069], [9.915, 2.301, 24.178], [4.666, -0.468, 22.414], [3.336, 8.855, 16.951], [8.143, 3.391, 18.64], [8.328, 5.863, 18.48], [1.165, 5.955, 18.649], [2.883, 4.725, 18.9], [0.9, 2.596, 16.791], [4.668, 4.784, 22.41], [8.64, 8.129, 13.586], [6.414, 2.301, 24.169], [2.915, 3.392, 20.556], [2.914, 8.918, 22.707], [4.644, 2.013, 20.105], [2.921, 5.107, 24.226], [4.659, 3.5, 18.69], [8.168, -0.472, 22.419], [8.008, 0.595, 18.521], [4.667, 0.462, 18.59], [6.41, 8.642, 20.651], [2.916, -0.138, 24.229], [10.033, 0.869, 19.928], [1.164, -0.47, 22.42], [4.664, 2.258, 22.214], [6.416, 8.919, 22.706], [6.362, 6.087, 20.148], [6.418, 5.108, 24.225], [1.613, 1.05, 17.973], [8.172, 2.252, 22.217], [8.169, 4.781, 22.414], [6.428, -0.55, 19.058], [6.451, 4.572, 18.789], [4.665, 1.008, 23.799], [4.669, 6.254, 23.804], [9.917, 5.106, 24.23], [9.918, 3.667, 22.702], [6.257, 8.304, 16.023], [1.168, 6.253, 23.809], [9.931, 6.178, 20.463], [6.419, 7.55, 24.178], [3.049, 8.664, 20.317], [4.667, 7.506, 22.222], [6.414, -0.139, 24.227], [1.166, 7.382, 20.07], [8.369, 5.047, 16.263], [8.041, 8.59, 18.66], [8.465, 1.841, 14.924], [3.775, 6.4, 15.484], [8.576, 6.732, 15.684], [1.087, 8.928, 18.661], [4.329, 3.688, 14.509], [4.642, 7.597, 16.783], [9.74, 1.936, 13.356], [1.596, 4.951, 13.753], [8.119, 8.725, 15.383], [3.853, 9.36, 12.535], [1.7, 2.713, 14.943], [2.83, -0.472, 18.63], [5.202, 1.93, 14.33], [3.867, 4.11, 11.659], [2.528, 4.24, 16.819], [5.258, 8.344, 18.502], [9.415, 9.235, 16.556], [10.09, 4.339, 16.954], [2.95, 4.736, 15.078], [1.141, 3.411, 18.744], [6.39, 0.896, 20.456], [8.496, 3.92, 14.797], [2.968, 6.121, 20.392], [0.703, 3.185, 13.262]]}, "run_times": ["melt and quench of 2 cells with the learned potential PET-MAD, 64 runs (170 atoms): 2,131 to 8,545 s each on 4 vCPUs (AMD EPYC, Intel Xeon).", "r²SCAN relaxation, 128 runs (170 atoms): 104 to 881 s each on 16 vCPUs (AMD EPYC, Intel Xeon).", "HSE06 single point, 3 runs (170 atoms): 659 to 1,040 s each on 16 vCPUs (AMD EPYC, Intel Xeon)."]}